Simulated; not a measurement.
{"material": "amorphous GaScO₃ on monolayer WSe₂", "family": "amorphous insulators on monolayer channels", "design": {"channel": "WSe2", "host": "Ga", "guest": "Sc", "share": 0.5, "nitrogen": 0}, "what": "one periodic stack of amorphous GaScO₃ and monolayer WSe₂, with two interfaces", "formula": "Ga27Sc27W12H8O85Se24", "method": "A stack is periodic, with one perfect trigonal prismatic sheet of 12 formula units between the two faces of a film of the insulator. The film was melted and quenched alone by the learned potential PET-MAD, with every mass set to 25 u, and four hydrogens on each face, which extra anions balance (two H₂O in an oxide). Restraints kept it within 21 Å, the anions apart, and each hydrogen on an anion near its face. That potential, with D3's dispersion, laid the sheet on the film and set the stack's height. Then r²SCAN+rVV10 relaxed its atoms for up to about eight steps at Γ, and r²SCAN at one other k-point lined up the sheet and the film's middle by the potentials at their atoms. The insulator's edges are medians over 6 cells of the glass alone, which PET-MAD quenched and r²SCAN relaxed. They are from PBE0 with 1/ε∞ of exact exchange, in one snapshot of PET-MAD's zero-point and 300 K vibrations. The sheet is cut from the 2H crystal, as r²SCAN+rVV10 relaxes that. Its edges are the free sheet's in HSE06, each moved as spin–orbit coupling moves r²SCAN's. The code is our DFT code, but for the crystal, the spin–orbit shifts and the glass's ε∞, which are VASP's.", "check_against_measurements": {"summary": "This method failed its check, against 20 barriers for holes by photoemission on MoS₂ and WS₂ of one or more layers. A change of insulator was 1.31 eV off (root mean square), where 0.5 was allowed and predicting no change gives 1.28. The values were 1.0 eV off, and the worst, one each of TiO₂ and ZnO, 2.5 eV. Three changes of channel on silica were 0.95 eV off, against 0.57. Six conduction edges by internal photoemission were from 0.4 eV too low to 1.4 eV too high. These figures are from before hydrogen was tethered to the anions in the melt. The channel's gap, which the barrier for electrons subtracts, is unchecked, as are the density, the permittivity and the bonds.", "properties": {}}, "caveats": ["The barriers rest on the dipoles of the film's faces, which the potential and the assumed amount of hydrogen set, and the standard errors leave that out. The potential feels no long-range field, and nothing keeps a film unpolarised. So a stack's barriers are for the film's middle, between faces whose own can differ by 2 eV. An insulator that is grown on a sheet may meet it quite differently, and its screening of the sheet's gap isn't included.", "A stack has a gap if r²SCAN gives it over 0.3 eV at its one k-point. The others are averaged in, and the mean is unsound if they are the majority.", "By our own rule, a cell is partly crystallised if its cations' strongest Bragg peak is over half a perfect crystal's. Glassy ones have 0.15 to 0.4 of it, and some lie between.", "The hybrid's gaps of these glasses can miss those of real films by about 2 eV either way. Silica's is 9.9 eV against a measured 8.9 (Afanas'ev and Stesmans, 2000).", "The quick quench leaves defects in some films, such as molecules of water, or silicon with under four anions."], "this_stack": {"electron_barrier_ev": 0.557, "hole_barrier_ev": 3.106, "r2scan_gap_at_one_k_point_ev": 2.026}, "mean_of_all_stacks": {"electron_barrier_ev": 1.047, "hole_barrier_ev": 2.621, "percent_with_a_gap": 100.0}, "partly_crystallised": false, "strongest_bragg_peak_of_the_cations": 0.197, "closest_pair_across_without_hydrogen": {"atoms": "Se–O", "angstrom": 2.75}, "hydrogens_on_no_anion": 0, "oxygens_with_two_or_more_hydrogens": 0, "quench_ps": 15.0, "structure_from_learned_potential": {"lattice_angstrom": [[11.424, 0.0, 0.0], [-5.712, 9.894, 0.0], [0.0, 0.0, 24.06]], "sites_fractional": [["W", 0.1791, 0.6819, 0.0727], ["Se", 0.8455, 0.346, 0.0034], ["Se", 0.8457, 0.3478, 0.1413], ["W", 0.3455, 0.0144, 0.0725], ["Se", 0.0132, 0.6826, 0.0031], ["Se", 0.0114, 0.6808, 0.1414], ["W", 0.1805, 0.1816, 0.0724], ["Se", 0.8472, 0.8496, 0.0036], ["Se", 0.8448, 0.8478, 0.1414], ["W", 0.346, 0.5141, 0.0727], ["Se", 0.0134, 0.1817, 0.0034], ["Se", 0.0136, 0.182, 0.1409], ["W", 0.5122, 0.8489, 0.0721], ["Se", 0.1807, 0.5158, 0.0041], ["Se", 0.1794, 0.515, 0.1418], ["W", 0.5127, 0.3469, 0.0719], ["Se", 0.1794, 0.0147, 0.0032], ["Se", 0.1792, 0.0148, 0.1419], ["W", 0.6803, 0.6818, 0.0719], ["Se", 0.3464, 0.3481, 0.003], ["Se", 0.3476, 0.3485, 0.1416], ["W", 0.8458, 0.015, 0.0724], ["Se", 0.5125, 0.6811, 0.0039], ["Se", 0.5134, 0.6825, 0.1403], ["W", 0.6788, 0.1799, 0.0723], ["Se", 0.3453, 0.8482, 0.0033], ["Se", 0.3459, 0.848, 0.1416], ["W", 0.8468, 0.514, 0.0716], ["Se", 0.5125, 0.1799, 0.003], ["Se", 0.5128, 0.1813, 0.1414], ["W", 0.0129, 0.8489, 0.0727], ["Se", 0.6793, 0.5143, 0.0029], ["Se", 0.681, 0.5141, 0.1398], ["W", 0.013, 0.3483, 0.0725], ["Se", 0.6792, 0.0137, 0.0028], ["Se", 0.679, 0.0142, 0.1416], ["Ga", 0.57, 0.1095, 0.6417], ["O", 0.6594, 0.8425, 0.2748], ["O", 0.3657, 0.6649, 0.2614], ["O", 0.2959, 0.878, 0.6454], ["O", 0.8157, 0.6339, 0.4624], ["Ga", 0.3231, 0.8905, 0.5719], ["Ga", 0.2217, 0.264, 0.6316], ["Sc", 0.4734, 0.6096, 0.6079], ["Sc", 0.6382, 0.8711, 0.7288], ["Ga", 0.6974, 0.5782, 0.8625], ["Sc", 0.5898, 0.0906, 0.4911], ["O", 0.563, 0.2235, 0.3593], ["O", 0.5114, 0.0212, 0.5722], ["Sc", 0.8435, 0.2639, 0.7199], ["O", 0.9975, 0.6973, 0.3595], ["O", 0.0248, 0.9458, 0.3505], ["O", 0.6455, 0.7725, 0.5791], ["Ga", 0.5213, 0.5802, 0.7619], ["O", 0.5695, 0.4411, 0.4197], ["O", 0.1331, 0.0983, 0.4493], ["Sc", 0.8523, 0.8924, 0.2979], ["O", 0.2455, 0.9867, 0.5397], ["O", 0.2232, 0.9194, 0.7495], ["O", 0.0207, 0.4006, 0.8855], ["O", 0.357, 0.2975, 0.4968], ["Sc", 0.915, 0.7883, 0.4081], ["O", 0.5994, 0.2937, 0.6171], ["O", 0.5637, 0.2584, 0.4945], ["Sc", 0.9897, 0.647, 0.5082], ["O", 0.4051, 0.0313, 0.4309], ["O", 0.7713, 0.1288, 0.5359], ["O", 0.0179, 0.9215, 0.8108], ["O", 0.3054, 0.7985, 0.5068], ["O", 0.1202, 0.1196, 0.7009], ["O", 0.5916, 0.5047, 0.5348], ["O", 0.4714, 0.1809, 0.8052], ["Ga", 0.7301, 0.248, 0.3655], ["O", 0.4777, 0.8152, 0.8955], ["O", 0.9488, 0.6823, 0.7462], ["O", 0.7396, 0.1725, 0.4339], ["Ga", 0.5187, 0.6604, 0.2719], ["O", 0.1149, 0.3393, 0.6387], ["O", 0.6667, 0.3786, 0.7337], ["Sc", 0.0568, 0.9713, 0.5192], ["Sc", 0.3107, 0.7421, 0.3187], ["O", 0.8684, 0.0285, 0.616], ["Ga", 0.2583, 0.9134, 0.4695], ["O", 0.8023, 0.5654, 0.6443], ["O", 0.4611, 0.5506, 0.3376], ["Sc", 0.4415, 0.2409, 0.4241], ["Ga", 0.9846, 0.5076, 0.8415], ["O", 0.4349, 0.8336, 0.7561], ["O", 0.913, 0.1583, 0.7561], ["Ga", 0.7896, 0.098, 0.822], ["Sc", 0.8016, 0.0318, 0.4517], ["Ga", 0.2076, 0.9819, 0.8225], ["Ga", 0.6568, 0.9666, 0.3235], ["O", 0.4867, 0.9305, 0.3323], ["O", 0.4281, 0.3943, 0.7528], ["Sc", 0.7339, 0.726, 0.5172], ["O", 0.8341, 0.8876, 0.7227], ["O", 0.6693, 0.1312, 0.7693], ["O", 0.3121, 0.1572, 0.3594], ["O", 0.4561, 0.1136, 0.6966], ["Ga", 0.0228, 0.5588, 0.3809], ["Sc", 0.4007, 0.0435, 0.3417], ["O", 0.4167, 0.413, 0.6286], ["Sc", 0.4298, 0.7319, 0.4704], ["Ga", 0.6831, 0.4544, 0.4807], ["Ga", 0.5976, 0.7735, 0.8661], ["O", 0.0373, 0.8838, 0.6527], ["O", 0.9788, 0.3943, 0.5671], ["Sc", 0.4986, 0.3171, 0.6856], ["Ga", 0.412, 0.2992, 0.8176], ["Ga", 0.3635, 0.7752, 0.682], ["O", 0.8184, 0.4467, 0.5205], ["O", 0.8587, 0.5607, 0.8748], ["O", 0.9538, 0.1323, 0.8589], ["O", 0.9453, 0.8178, 0.2528], ["Sc", 0.1198, 0.5245, 0.6305], ["Sc", 0.3508, 0.7566, 0.8365], ["O", 0.1394, 0.5471, 0.3339], ["O", 0.9323, 0.0968, 0.2762], ["O", 0.6967, 0.7112, 0.9002], ["Sc", 0.464, 0.2976, 0.5634], ["O", 0.7473, 0.1573, 0.3039], ["O", 0.3521, 0.6868, 0.3953], ["Sc", 0.2677, 0.4859, 0.3651], ["O", 0.1258, 0.2652, 0.3481], ["O", 0.3247, 0.1757, 0.6286], ["Ga", 0.1722, 0.2602, 0.4833], ["Sc", 0.9119, 0.3549, 0.4761], ["O", 0.3315, 0.6545, 0.6257], ["O", 0.9949, 0.2328, 0.4816], ["Ga", 0.1283, 0.7285, 0.7536], ["Ga", 0.9559, 0.9875, 0.6676], ["O", 0.6001, 0.9148, 0.4845], ["O", 0.0599, 0.6552, 0.5886], ["Ga", 0.4408, 0.4894, 0.4845], ["O", 0.2418, 0.8788, 0.3025], ["O", 0.2331, 0.1618, 0.8258], ["Ga", 0.604, 0.6018, 0.3841], ["O", 0.8617, 0.4046, 0.3932], ["O", 0.1222, 0.1711, 0.5597], ["Sc", 0.6713, 0.2991, 0.8137], ["Sc", 0.6743, 0.9587, 0.5847], ["O", 0.9337, 0.444, 0.6763], ["O", 0.5729, 0.6626, 0.4523], ["O", 0.6963, 0.9119, 0.8131], ["Ga", 0.9526, 0.7179, 0.6196], ["O", 0.2741, 0.4186, 0.4398], ["Sc", 0.0489, 0.1103, 0.7859], ["O", 0.7575, 0.2006, 0.6448], ["Sc", 0.9643, 0.214, 0.5741], ["O", 0.7068, 0.6392, 0.7883], ["Ga", 0.836, 0.5144, 0.7149], ["O", 0.1391, 0.6618, 0.8235], ["O", 0.5938, 0.5748, 0.2355], ["O", 0.5442, 0.6818, 0.7001], ["Ga", 0.8744, 0.7867, 0.7703], ["O", 0.0537, 0.5524, 0.4577], ["O", 0.5735, 0.3992, 0.8576], ["O", 0.1844, 0.6468, 0.7061], ["O", 0.3884, 0.5833, 0.5311], ["O", 0.9186, 0.7783, 0.554], ["O", 0.783, 0.9783, 0.3735], ["O", 0.328, 0.9281, 0.8431], ["O", 0.7623, 0.7219, 0.3534], ["O", 0.874, 0.4102, 0.7849], ["O", 0.8686, 0.9025, 0.4764], ["O", 0.7381, 0.1989, 0.8698], ["O", 0.5694, 0.9319, 0.6623], ["O", 0.4585, 0.6364, 0.82], ["Ga", 0.0638, 0.8248, 0.3026], ["O", 0.0774, 0.8303, 0.462], ["Sc", 0.8112, 0.3923, 0.6039], ["Sc", 0.2357, 0.0066, 0.6735], ["Ga", 0.1409, 0.1194, 0.3724], ["Sc", 0.4558, 0.0212, 0.7694], ["H", 0.6801, 0.5997, 0.2518], ["H", 0.8358, 0.1649, 0.2935], ["H", 0.9642, 0.1209, 0.2385], ["H", 0.0564, 0.2253, 0.3186], ["H", 0.7949, 0.2367, 0.9022], ["H", 0.9921, 0.2235, 0.8741], ["H", 0.8923, 0.5964, 0.9118], ["H", 0.0791, 0.4469, 0.9167]]}, "structure_after_r2scan": {"lattice_angstrom": [[11.424, 0.0, 0.0], [-5.712, 9.894, 0.0], [0.0, 0.0, 24.06]], "sites_fractional": [["W", 0.2068, 0.7146, 0.0704], ["Se", 0.8714, 0.3783, 0.0007], ["Se", 0.8729, 0.3799, 0.1394], ["W", 0.3721, 0.0462, 0.0708], ["Se", 0.0409, 0.7153, 0.0006], ["Se", 0.0395, 0.7133, 0.1398], ["W", 0.2071, 0.2138, 0.0703], ["Se", 0.8728, 0.8804, 0.0009], ["Se", 0.872, 0.8808, 0.14], ["W", 0.3726, 0.5459, 0.0707], ["Se", 0.0399, 0.2131, 0.001], ["Se", 0.0399, 0.2142, 0.1391], ["W", 0.5379, 0.8802, 0.0704], ["Se", 0.2076, 0.5483, 0.001], ["Se", 0.2056, 0.5466, 0.1398], ["W", 0.5394, 0.3795, 0.0704], ["Se", 0.2059, 0.0463, 0.001], ["Se", 0.2053, 0.0467, 0.1403], ["W", 0.707, 0.7141, 0.0705], ["Se", 0.3733, 0.3801, 0.0007], ["Se", 0.3734, 0.3799, 0.1401], ["W", 0.8722, 0.0463, 0.0701], ["Se", 0.5395, 0.7134, 0.0022], ["Se", 0.5392, 0.7141, 0.1394], ["W", 0.7051, 0.2125, 0.0703], ["Se", 0.3728, 0.8815, 0.0009], ["Se", 0.3722, 0.8798, 0.1406], ["W", 0.8744, 0.5467, 0.0696], ["Se", 0.5381, 0.2122, 0.0009], ["Se", 0.5396, 0.2135, 0.1401], ["W", 0.0387, 0.8804, 0.0707], ["Se", 0.7058, 0.5466, 0.0012], ["Se", 0.7094, 0.5467, 0.1385], ["W", 0.0395, 0.3805, 0.0699], ["Se", 0.7048, 0.0451, 0.0007], ["Se", 0.7056, 0.0465, 0.1399], ["Ga", 0.562, 0.1013, 0.6432], ["O", 0.6478, 0.8306, 0.277], ["O", 0.349, 0.6368, 0.2702], ["O", 0.2908, 0.8726, 0.6464], ["O", 0.8087, 0.6269, 0.4629], ["Ga", 0.3157, 0.8816, 0.5727], ["Ga", 0.215, 0.255, 0.6326], ["Sc", 0.4656, 0.6002, 0.6069], ["Sc", 0.6316, 0.8622, 0.7295], ["Ga", 0.6884, 0.5729, 0.8635], ["Sc", 0.5804, 0.0817, 0.4913], ["O", 0.5563, 0.2184, 0.3619], ["O", 0.5047, 0.0146, 0.5732], ["Sc", 0.8399, 0.2565, 0.7201], ["O", 0.9933, 0.693, 0.3619], ["O", 0.0164, 0.9385, 0.35], ["O", 0.6359, 0.7657, 0.5788], ["Ga", 0.5149, 0.5719, 0.7624], ["O", 0.5586, 0.4342, 0.4233], ["O", 0.125, 0.0905, 0.4489], ["Sc", 0.844, 0.8818, 0.2962], ["O", 0.2393, 0.9793, 0.5404], ["O", 0.2174, 0.913, 0.7504], ["O", 0.0264, 0.3949, 0.8831], ["O", 0.3472, 0.2882, 0.4986], ["Sc", 0.9092, 0.7847, 0.4089], ["O", 0.5922, 0.2862, 0.6181], ["O", 0.5564, 0.2509, 0.4955], ["Sc", 0.9818, 0.6408, 0.5087], ["O", 0.3974, 0.0244, 0.4312], ["O", 0.7656, 0.1242, 0.5366], ["O", 0.0115, 0.91, 0.8123], ["O", 0.3039, 0.7947, 0.5069], ["O", 0.1142, 0.1129, 0.7009], ["O", 0.585, 0.4979, 0.5358], ["O", 0.4729, 0.1808, 0.8063], ["Ga", 0.7233, 0.2415, 0.3671], ["O", 0.4735, 0.8129, 0.8952], ["O", 0.944, 0.6763, 0.7454], ["O", 0.7329, 0.1656, 0.4353], ["Ga", 0.5111, 0.6478, 0.2733], ["O", 0.1111, 0.3339, 0.6379], ["O", 0.6631, 0.3756, 0.7341], ["Sc", 0.0511, 0.9659, 0.5201], ["Sc", 0.3023, 0.7352, 0.3214], ["O", 0.8607, 0.021, 0.617], ["Ga", 0.2517, 0.9063, 0.4701], ["O", 0.7993, 0.5579, 0.6439], ["O", 0.4603, 0.5373, 0.3384], ["Sc", 0.4322, 0.232, 0.4247], ["Ga", 0.9817, 0.4966, 0.8403], ["O", 0.429, 0.8283, 0.7563], ["O", 0.9107, 0.154, 0.7576], ["Ga", 0.7851, 0.095, 0.8227], ["Sc", 0.7944, 0.0237, 0.4526], ["Ga", 0.1998, 0.9714, 0.8235], ["Ga", 0.6482, 0.9571, 0.3248], ["O", 0.4787, 0.9239, 0.3331], ["O", 0.421, 0.3862, 0.7533], ["Sc", 0.7269, 0.7191, 0.5179], ["O", 0.8323, 0.885, 0.725], ["O", 0.6672, 0.1302, 0.7704], ["O", 0.3044, 0.15, 0.3599], ["O", 0.4504, 0.1078, 0.6985], ["Ga", 0.0139, 0.5515, 0.3829], ["Sc", 0.3951, 0.0396, 0.3405], ["O", 0.4109, 0.4054, 0.6297], ["Sc", 0.4243, 0.7232, 0.4708], ["Ga", 0.6765, 0.4466, 0.4819], ["Ga", 0.5942, 0.7714, 0.8665], ["O", 0.0326, 0.8778, 0.6529], ["O", 0.9715, 0.3868, 0.5676], ["Sc", 0.4936, 0.3112, 0.6869], ["Ga", 0.4033, 0.2907, 0.8187], ["Ga", 0.3579, 0.7692, 0.6825], ["O", 0.8115, 0.4402, 0.5218], ["O", 0.8313, 0.5191, 0.8724], ["O", 0.9441, 0.1164, 0.8599], ["O", 0.9374, 0.8062, 0.2532], ["Sc", 0.1142, 0.5182, 0.63], ["Sc", 0.345, 0.7501, 0.8368], ["O", 0.1308, 0.5405, 0.3365], ["O", 0.9216, 0.0872, 0.2755], ["O", 0.6994, 0.7139, 0.8987], ["Sc", 0.4566, 0.2902, 0.5644], ["O", 0.7384, 0.1481, 0.3061], ["O", 0.3491, 0.6784, 0.3956], ["Sc", 0.2644, 0.4793, 0.3604], ["O", 0.1184, 0.2572, 0.3461], ["O", 0.3193, 0.1686, 0.6295], ["Ga", 0.1674, 0.2547, 0.4819], ["Sc", 0.9047, 0.3476, 0.4779], ["O", 0.3276, 0.6514, 0.625], ["O", 0.9912, 0.2275, 0.4829], ["Ga", 0.1232, 0.7226, 0.7536], ["Ga", 0.9502, 0.9804, 0.6679], ["O", 0.5952, 0.9087, 0.4855], ["O", 0.0584, 0.6525, 0.5882], ["Ga", 0.4358, 0.4801, 0.4825], ["O", 0.2345, 0.8728, 0.3045], ["O", 0.2258, 0.1509, 0.8247], ["Ga", 0.6011, 0.5957, 0.3855], ["O", 0.8515, 0.3991, 0.3955], ["O", 0.1141, 0.1599, 0.5609], ["Sc", 0.6716, 0.3049, 0.8157], ["Sc", 0.6671, 0.9533, 0.5853], ["O", 0.9294, 0.4367, 0.6752], ["O", 0.5691, 0.6586, 0.4529], ["O", 0.6879, 0.9091, 0.8128], ["Ga", 0.9487, 0.7118, 0.62], ["O", 0.2729, 0.4084, 0.4359], ["Sc", 0.0404, 0.0972, 0.7867], ["O", 0.7495, 0.1923, 0.6456], ["Sc", 0.9593, 0.207, 0.5746], ["O", 0.7013, 0.6315, 0.7886], ["Ga", 0.8337, 0.5074, 0.7147], ["O", 0.1317, 0.6563, 0.8237], ["O", 0.5793, 0.5644, 0.2315], ["O", 0.5396, 0.6737, 0.7003], ["Ga", 0.8686, 0.7782, 0.7709], ["O", 0.0464, 0.545, 0.4595], ["O", 0.5595, 0.3966, 0.8592], ["O", 0.1789, 0.6401, 0.7061], ["O", 0.3788, 0.5698, 0.5302], ["O", 0.9121, 0.7711, 0.5548], ["O", 0.7745, 0.9688, 0.3749], ["O", 0.324, 0.9232, 0.8435], ["O", 0.758, 0.7146, 0.3539], ["O", 0.8737, 0.4055, 0.7819], ["O", 0.8627, 0.8955, 0.4774], ["O", 0.7425, 0.2034, 0.8693], ["O", 0.5638, 0.9253, 0.6635], ["O", 0.456, 0.634, 0.8197], ["Ga", 0.0562, 0.8163, 0.3033], ["O", 0.0708, 0.8239, 0.4632], ["Sc", 0.8029, 0.3827, 0.6046], ["Sc", 0.2307, 0.0003, 0.6749], ["Ga", 0.1327, 0.112, 0.3717], ["Sc", 0.4558, 0.0192, 0.7719], ["H", 0.6599, 0.5741, 0.2487], ["H", 0.8269, 0.1572, 0.2945], ["H", 0.9528, 0.1143, 0.2378], ["H", 0.0483, 0.2167, 0.3168], ["H", 0.7959, 0.2369, 0.9028], ["H", 0.9873, 0.2041, 0.8782], ["H", 0.8333, 0.5094, 0.9126], ["H", 0.0902, 0.4451, 0.9124]]}, "definitions": "The barrier for holes is the channel's valence edge less the insulator's, and that for electrons is the insulator's conduction edge less the channel's. By our own rule, the glass's valence edge passes over one filled level for every 20 anions, which in oxides usually puts it 0.2 to 0.7 eV under the highest, and with nitrogen can put it further. Its conduction edge passes over up to as many empty levels that are spread over fewer than ten atoms.", "run_times": ["r²SCAN and HSE06 on the channel in our DFT code, 2 runs (3 to 12 atoms): 24 to 45 s each on 16 vCPUs (AMD EPYC, Intel Xeon).", "melt, quench and vibrations of the glass with PET-MAD, 6 runs (115 atoms): 1,742 to 2,979 s each on 4 vCPUs (AMD EPYC, Intel Xeon).", "r²SCAN relaxation of the glass in our DFT code, 6 runs (115 atoms): 110 to 466 s each on 16 vCPUs (AMD EPYC, Intel Xeon).", "levels of the glass in our DFT code, once with HSE06 and twice with dielectric-dependent PBE0, 6 runs (115 atoms): 327 to 579 s each on 16 vCPUs (AMD EPYC).", "melt and quench of the film with PET-MAD, 16 runs (147 atoms): 1,223 to 2,974 s each on 4 vCPUs (AMD EPYC, Intel Xeon).", "relaxation of the sheet on the film with PET-MAD and D3, 16 runs (183 atoms): 375 to 988 s each on 4 vCPUs (AMD EPYC, Intel Xeon).", "r²SCAN+rVV10 relaxation of the stack in our DFT code, 16 runs (183 atoms): 73 to 356 s each on 16 vCPUs (AMD EPYC, Intel Xeon)."]}